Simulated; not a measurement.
{"formula": "CaF2", "space_group": "Pnma", "property": "point defect", "of": {"defect": "interstitial H"}, "method": {"name": "HSE06 supercell at one k-point, with the atoms held where r²SCAN left them after a search in PBEsol, and corrected for its size", "program": "VASP 6.6.1, with our DFT code for the band gap and the permittivities, and pydefect 0.10.1 for the correction", "known_error": "Hydrogen's levels were 0.09 eV from measured ones on average in eight semiconductors, though in wide gaps it came out deep where a shallow state is also seen."}, "notes": ["Charges from +1 to −1 were calculated, in a supercell of 72 atoms whose images lie 9.8 Å apart. There, at one mean-value k-point, away from Γ, VASP relaxed 13 defect structures with PBEsol, and then, with r²SCAN, the best at each charge that the defect held. A relaxation stops, often at its first step in the second functional, once it is predicted to gain under 4 meV more in the first or 8 meV in the second, and that gain is counted. One that runs out of steps may have up to 50 meV left. The size correction (after Kumagai and Oba) uses a static permittivity of 10.0 to 11.6 by axis.", "Only its likeliest places were calculated, so a lower one may have been missed. Only the nearest neighbours are listed, so longer bonds may be left out.", "The remaining notes are on the crystal's structure and ground state.", "A real form can lie above another if it is made at high pressure or temperature. DFT can also misrank two forms, as r²SCAN puts rutile above anatase, and hcp Co above bcc.", "The gap of a halide in r²SCAN is typically 25 to 35% too narrow, by our tests."], "caution": "Some of these results are doubtful; see the notes after them.", "values": {"host_band_gap_eV": 10.02, "stable_charges": [1, -1], "transition_levels": [{"charges": "+1/-1", "above_valence_band_eV": 6.49, "below_conduction_band_eV": 3.53}]}, "structure": {"cell": {"a": 5.927, "b": 3.563, "c": 6.972}, "sites": [["Ca", "4c", 0.2492, 0.25, 0.111], ["F", "4c", 0.3573, 0.25, 0.426], ["F", "4c", 0.479, 0.25, 0.8355]], "relaxed_in": "r²SCAN", "starting_structure": "a calculated one from the Materials Project"}, "ground_state": {"method": "r²SCAN", "program": "our DFT code", "energy_above_hull_meV_per_atom": 35, "magnetic_order": "none"}, "notes_on_the_results": {"notes": ["VASP then ran HSE06 on three of the defect's structures and on the perfect cell, with the atoms held. Those are the states that were stable in r²SCAN or might become so, and the hybrid hasn't tested any other charge. The valence-band top is the perfect cell's highest level, moved by r²SCAN's step from its k-point to the true top, and the gap of 10.0 eV is HSE06's by our DFT code.", "As the Fermi level rises through the gap, the defect's charge goes from +1 to −1. (+1/−1) lies 6.49 eV above the valence-band top and 3.53 eV below the conduction-band bottom. It takes more than one electron at once (negative U), and there the charge 0 lies 0.85 eV higher.", "Counting from the valence-band top, the study from r²SCAN's energies, in the same gap, has (+1/−1) at 6.36 eV.", "At a charge of +1, it has 2 F at 1.07 to 1.23 Å. At a charge of −1, it has 4 Ca at 2.02 to 2.30 Å and 4 F at 2.09 to 2.32 Å.", "HSE06 often makes so wide a gap too narrow, by a few tenths of an eV or, in the widest, by over 2 eV, so levels may lie further from one edge or both than is given, and one just inside the true gap may be missed.", "The remaining notes are on the crystal's structure and ground state.", "The crystal lies 35 meV per atom above another structure of this formula, a measured one (COD 2300449) in space group Fm-3m."]}, "run_times": {"this_property": ["Our DFT code, r²SCAN single point (12 atoms, 60 k-points): 6 s on 4 vCPUs (AMD EPYC).", "Our DFT code, HSE06 single point (12 atoms, 32 k-points): 14 s on 16 vCPUs (AMD EPYC).", "Our DFT code, r²SCAN single point with band energies (12 atoms, 160 k-points, bands at 4 k-points): 9 s on 4 vCPUs (AMD EPYC).", "Our DFT code, r²SCAN DFPT Γ-point phonons, permittivity and Born charges with their ground state (12 atoms, 60 k-points, further k-points of its own for the field's response): 15 s on 16 vCPUs (AMD EPYC).", "pydefect, finite-size charge corrections, 15 runs: 2 to 3 s each on 4 vCPUs, summing to 33 s.", "Its runs, timed or not, include those on the perfect crystal, and the semilocal search for the defect's structures."]}}